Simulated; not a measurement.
{"formula": "MgFeSn2O6", "space_group": "P1", "property": "lattice thermal conductivity", "of": {"temperature_K": 600}, "method": {"name": "the phonons' Boltzmann equation with three-phonon, four-phonon and isotope scattering but none by spins, and wave-like tunnelling between branches, on forces from r²SCAN+U", "program": "The DFT code, phono3py 4.13 and FourPhonon 1.3, with our own scripts for the force constants", "known_error": "In our test of r²SCAN near 300 K on 44 crystals that are bonded in three dimensions, it lay typically 13% above single crystals' measured values and 50% above polycrystals', and one in ten was off by a factor of 2. None of those was a metal or a magnet, or held hydrogen."}, "notes": ["The crystal is taken as perfectly ordered, and any mixing of its elements on one kind of site, as in a solid solution, would usually lower the conductivity, and greatly if their masses differ widely.", "The conductivity is a mean over directions, for the perfect lattice as it is at 0 K, whether or not that survives to this temperature.", "The force constants were fitted to the forces in 142 randomly displaced supercells, with Born charges found by perturbation theory with PBEsol+U, on the crystal as relaxed in that, with a U of 3.5 eV on Fe.", "The forces are those of the antiferromagnetic state that was calculated, at 0 K. Heat that the spins carry is left out, and so is their scattering of phonons. That scattering would lower the lattice's part, above all where the spins are disordered. In our test at 300 K, MnF₂, MnO and MnTe, and NiO and Fe₂O₃ with a U, came out at 0.7 to 1.4 times their measured conductivities, but Cr₂O₃ at 3.4 times.", "The strongest bonds set the cubic forces' share, which says little of a loosely held atom.", "The carriers' medians are weighted by the heat that each mode carries, and that of the free path needn't be the product of the other two. These medians follow whichever modes still carry the heat, so more scattering can raise them.", "Branches are counted from the lowest at each wavevector.", "The phonons' mesh has 891 wavevectors, and a listed mode's share of the heat is that of all its equivalent wavevectors together. The modes nearest Γ also stand for the longer waves that the mesh misses, so their shares, and those of the lowest frequencies, depend on the mesh.", "Tunnelling between branches is in the conductivity, and is left out of the shares of the heat and of the medians.", "An element's sites are numbered in the order in which the structure lists them.", "The heat capacity and the diffusivity too are the vibrations' alone.", "Wavevectors q are in the reciprocal axes of the conventional cell.", "The values leave out spin–orbit coupling.", "The remaining notes are on the crystal's structure and ground state.", "In our tests on oxides, the gap in r²SCAN with a U missed measured ones by 0.5 eV on average, and was about as often too wide as too narrow.", "r²SCAN+U can choose the wrong magnetic order, or give one to a crystal that really has none.", "With a U, an order of the d orbitals can distort a crystal far more than it really does."], "caution": "Some of these results are doubtful; see the notes after them.", "structure": {"cell": {"a": 5.282, "b": 5.307, "c": 5.604, "alpha": 91.1, "beta": 117.22, "gamma": 119.67}, "sites": [["Mg", "1a", 0, 0, 0], ["Fe", "1a", 0.4304, 0.7117, 0.1499], ["Sn", "1a", 0.0122, 0.502, 0.5197], ["Sn", "1a", 0.4173, 0.2048, 0.6265], ["O", "1a", 0.203, 0.794, 0.3222], ["O", "1a", 0.2095, 0.9077, 0.8096], ["O", "1a", 0.509, 0.5988, 0.818], ["O", "1a", 0.5222, 0.3908, 0.3256], ["O", "1a", 0.8978, 0.294, 0.8095], ["O", "1a", 0.9319, 0.1187, 0.3252]], "relaxed_in": "r²SCAN+U (U = 2.5 eV on Fe)", "starting_structure": "a calculated one, made by putting other elements into a structure from the Materials Project or the Crystallography Open Database and relaxing it with the learned potential PET-OMat"}, "values": {"conductivity_W_per_m_K": 4.3, "conductivity_by_axis_W_per_m_K": {"a": 4.6, "b": 4.5, "c": 4.0}, "principal_conductivities_W_per_m_K": [3.7, 4.3, 4.7], "isotopically_pure_conductivity_W_per_m_K": 4.3, "conductivity_in_100_nm_grains_W_per_m_K": 3.1, "conductivity_by_axis_within_one_100_nm_grain_W_per_m_K": {"a": 3.4, "b": 3.3, "c": 2.9}, "frequency_below_which_heat_is_carried_in_100_nm_grains_cm-1": {"50%": 80, "90%": 230}, "percent_of_heat_by_the_lowest_three_branches_in_100_nm_grains": 82, "lattice_thermal_diffusivity_mm2_per_s": 1.3, "isochoric_heat_capacity_MJ_per_m3_K": 3.34, "heat_carriers": {"median_free_path_nm": 29, "median_speed_km_per_s": 3.3, "median_lifetime_ps": 7.1, "percent_of_heat_capacity_that_carries_half_the_heat": 0.5}, "frequency_below_which_heat_is_carried_cm-1": {"50%": 65, "90%": 175}, "percent_of_heat_by_frequency_cm-1": {"0 to 50": 29, "50 to 100": 50, "100 to 150": 10, "150 to 200": 2, "200 to 250": 3, "250 to 300": 1, "over 300": 5}, "percent_of_heat_by_branch": {"1": 19, "2": 38, "3": 30, "4": 1, "5": 1, "6": 1, "7 to 30": 9}, "modes_that_carry_the_most_heat": [{"branch": 3, "at": "q = (0, 0, 1/9)", "equivalent_wavevectors": 2, "frequency_cm-1": 48, "speed_km_per_s": 6.0, "lifetime_ps": 27, "percent_of_heat": 3.7}, {"branch": 3, "at": "q = (1/11, 0, −1/9)", "equivalent_wavevectors": 2, "frequency_cm-1": 52, "speed_km_per_s": 6.8, "lifetime_ps": 20, "percent_of_heat": 3.4}, {"branch": 3, "at": "q = (1/11, −1/9, 0)", "equivalent_wavevectors": 2, "frequency_cm-1": 54, "speed_km_per_s": 6.9, "lifetime_ps": 18, "percent_of_heat": 3.3}, {"branch": 2, "at": "q = (1/11, −1/9, 0)", "equivalent_wavevectors": 2, "frequency_cm-1": 28, "speed_km_per_s": 3.6, "lifetime_ps": 47, "percent_of_heat": 2.4}, {"branch": 3, "at": "q = (0, 1/9, 0)", "equivalent_wavevectors": 2, "frequency_cm-1": 57, "speed_km_per_s": 6.6, "lifetime_ps": 14, "percent_of_heat": 2.4}, {"branch": 1, "at": "q = (1/11, 0, 0)", "equivalent_wavevectors": 2, "frequency_cm-1": 26, "speed_km_per_s": 3.6, "lifetime_ps": 39, "percent_of_heat": 1.9}, {"branch": 2, "at": "q = (−1/11, 1/9, 1/9)", "equivalent_wavevectors": 2, "frequency_cm-1": 37, "speed_km_per_s": 3.6, "lifetime_ps": 41, "percent_of_heat": 1.9}, {"branch": 2, "at": "q = (1/11, 0, 0)", "equivalent_wavevectors": 2, "frequency_cm-1": 29, "speed_km_per_s": 3.5, "lifetime_ps": 36, "percent_of_heat": 1.6}], "heat_capacity_weighted_anharmonic_linewidth_percent_of_frequency": 3.7, "cubic_forces_at_classical_thermal_displacements_percent_of_harmonic": 21, "four_phonon_percent_of_heat_carrying_phonons_scattering": 8, "tunnelling_percent_of_conductivity": 11}, "ground_state": {"method": "r²SCAN+U", "program": "dft", "energy_above_hull_meV_per_atom": 19, "magnetic_order": "antiferromagnetic"}, "notes_on_the_results": {"notes": ["Those differ slightly, which adds to the error of any difference between the runs, and can by itself fail a check.", "The direction of the lowest principal value lies 15° from the normal to a and b.", "The conductivity would be 8% higher without four-phonon scattering, and unchanged in the relaxation-time approximation.", "Our own correction for the longest sound waves, which phono3py's mesh samples poorly, gives 14% of the conductivity.", "The grains' walls are taken to scatter every phonon. The conductivity in grains includes 0.46 W/(m K) of tunnelling, which was calculated again with the walls' scattering added to the modes' widths. The values by axis within one grain include tunnelling.", "Tunnelling isn't calculated again for the mean values without four-phonon scattering and with one isotope of each element, but is held at 0.46 W/(m K).", "By the fitted force constants, the lowest optical mode at Γ is 145 cm⁻¹, with 76% of its kinetic energy on Sn (43% on Sn2 and 33% on Sn1) and 16% on Fe; and the lowest mode of the waves that double the cell, at q = (0, 0, 1/2), is 75 cm⁻¹, with 75% of its kinetic energy on Sn (38% on Sn1 and 37% on Sn2) and 22% on O. A mode can be low because its atoms are heavy, so these shares needn't show which atom is held most loosely.", "A separate calculation of its harmonic spectrum, by frozen waves, found no imaginary mode at its own wavevectors.", "The remaining notes are on the crystal's structure and ground state.", "The crystal's relaxation began in space group R3 with 10 atoms in the primitive cell, and didn't keep that symmetry.", "The lowest calculated mixture of competing phases rests on the fitted energy of Fe, with which that metal's compounds are usually off by 0.1 eV for each of its atoms, and seldom by over 0.3. Alloys and other metal-rich compounds of Fe are left out in r²SCAN+U, and one of them might lower the mixture."]}, "run_times": {"this_property": ["Drawing of randomly displaced supercells: 4 s on 4 vCPUs (AMD EPYC).", "r²SCAN+U single point, 139 runs (spin-polarised): from 43 s (60 atoms, 2×2×2 k-mesh) to 6.7 min (100 atoms, 2×2×2 k-mesh) on 16 vCPUs (AMD EPYC), summing to 5.1 h.", "r²SCAN+U single point, 3 runs (spin-polarised): from 13 min (60 atoms, 2×2×2 k-mesh) to 21 min (80 atoms, 6 k-points) on 16 vCPUs (AMD EPYC), summing to 49 min.", "r²SCAN+U single point, 4 runs (spin-polarised): from 12 min (80 atoms, 2×2×2 k-mesh) to 22 min (100 atoms, 6 k-points) on 32 vCPUs, summing to 70 min.", "r²SCAN+U single point, with its SCF unconverged, 4 runs (spin-polarised): from 7.6 min (80 atoms, 2×2×2 k-mesh) to 20 min (100 atoms, 2×2×2 k-mesh) on 16 vCPUs (AMD EPYC), summing to 50 min.", "PBEsol+U single point, 5 runs (20 atoms, spin-polarised): from 13 s (24 k-points, light settings) to 97 s (192 k-points) on 4 vCPUs, summing to 3.8 min.", "PBEsol+U search for the lowest filling of the orbitals, 2 runs (20 atoms, 12 k-points, spin-polarised, light settings): 18 to 20 s each on 4 vCPUs (Intel Xeon).", "PBEsol+U relaxation (20 atoms, 96 k-points, spin-polarised, 7 steps): 6 s on one H100 GPU.", "PBEsol+U relaxation (20 atoms, 168 k-points, spin-polarised, 2 steps): 27 s on 16 vCPUs (AMD EPYC).", "PBEsol+U single point with band energies (20 atoms, 168 k-points, bands at 285 k-points, spin-polarised): 52 s on 16 vCPUs (AMD EPYC).", "PBEsol+U single point with band energies (20 atoms, 168 k-points, bands at 22 k-points, spin-polarised): 4 s on one H100 GPU.", "PBEsol+U DFPT permittivity and Born charges with their ground state (20 atoms, 108 k-points, 256-point k-mesh for the field's response in a reduced basis, spin-polarised): 4.6 min on one H100 GPU.", "phono3py and FourPhonon, phonon Boltzmann transport with three-phonon scattering and randomly sampled four-phonon processes, after a fit of force constants to given forces (10 atoms, 891 three-phonon q-points): 20 min on 16 vCPUs (AMD EPYC).", "Together these used 152 vCPU-hours and 4.8 min of an H100."]}}